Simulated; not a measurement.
{"reaction": "[MoOCl(OH)₂(H₂O)₂] + H⁺ + e⁻ ⇌ [MoCl(OH)₃(H₂O)₂]", "what": "Reduction of Mo(V) with 1 × chloride, at a net charge of 0, to Mo(IV), with a proton for each electron", "ligand": {"name": "chloride", "as_a_neutral_molecule": "HCl", "SMILES_without_its_movable_protons,_and_with_its_donors_numbered": "[Cl-:1]"}, "about": "An equilibrium in water at 25 °C and infinite dilution, of the sort that decides what wet etches, cleans and polishes dissolve and keep in solution. A complex here has one central atom, and is given in its lowest form found, with whatever number of bound waters that has. Ions and ligands are crossed to fill series, so many of these species would really precipitate, polymerise or react further, or form too slowly to be seen, and none of that is considered.", "series": ["Reduction of M(V) with 1 × chloride, at a net charge of 0, to M(IV), with a proton for each electron", "Reduction of Mo(V) with 1 × L, at a net charge of 0, to Mo(IV), with a proton for each electron", "Reduction of Mo(V) with n × chloride, at a net charge of 0, to Mo(IV), with a proton for each electron", "Reduction of Mo(V) with 1 × chloride, at a net charge of q, to Mo(IV), with a proton for each electron"], "method": {"solvent": "There are two models of the water, both inside a continuum. The fuller one gives each solute 12 explicit outer waters, beyond any that are bound to its centre. The other has no outer waters. The continuum has no hydrogen bonds, and hydrates small or highly charged ions too weakly, so without outer waters a reaction that neutralises charge is often too favourable by many powers of ten.", "structures": "The learned potential OrbMol-v2, with a cheap continuum and corrections from DFT, searched the number of bound waters, the donors, the protons' places, the shape and the conformation. The lowest forms were then relaxed in B3LYP-D4 by PySCF, in C-PCM water with SMD's radii, with def2-SVP on H to F, def2-TZVP on heavier atoms (less the main groups' f functions), and diffuse functions on N, chalcogens and halogens. They were ranked by their free energy in ωB97M-V, the main method, less 8 kJ/mol for each bound water, which is our estimate of its gain from outer waters. The lowest was given outer waters, as were any close second and any likely form with one or two more bound waters, which may last only among outer ones. The lowest of those was then taken, by that method and the potential's vibrations, or by DFT's own where those were in doubt. It's used in every method. The model with no outer waters uses the form from which that cluster was begun, which needn't be its own lowest. Except under its clusters, a species is described below as it is with no outer waters.", "outer_waters": "The learned potential searched about 250 arrangements of the outer waters on that form, and B3LYP-D4 relaxed the whole of the likeliest cluster in which the solute keeps its protons and ligands. Its vibrations are from one-sided differences of DFT's forces, less the potential's estimate of their anharmonic error. A solute X has the chemical potential of X(H₂O)₁₂, less that of (H₂O)₁₂ at a twelfth of the liquid's concentration. One minimum so stands for the liquid's many arrangements. Bound waters may come off as it relaxes, which leaves more than 12 outer ones, and those further ones are subtracted at water's own chemical potential. The solute's conformation isn't searched again among the waters, so it may keep an inner hydrogen bond that they would really open. A free ligand, or an ion with only water's ligands, usually has the mean of two or three independent searches. Any CCSD(T) value with outer waters is ωB97M-V's, plus what CCSD(T) changes in the reaction without them, in which each proton is for this counted as H₃O⁺ less H₂O. There is none if a species has another form among the waters.", "free_energies": "All methods share the terms for nuclear motion: a rigid rotor with B3LYP-D4's unscaled harmonic vibrations, from differences of its forces, with Grimme's free-rotor entropy for modes under about 100 cm⁻¹. Small imaginary wavenumbers, which waters' nearly free turns often give, count as real. The terms include the spin's multiplicity and the symmetry number, which for a complex and its clusters is that of its donors on the nearest ideal polyhedron, halved if it's chiral and its ligand isn't. A linear complex has the whole molecule's, if that is larger. Other forms, conformers and orbital degeneracy aren't counted. Solutes are at 1 mol/L, and water is the pure liquid.", "stand_ins": "So it searched again, with a closed-shell element standing in for the centre, for the outer waters of [MoOCl(OH)₂(H₂O)₂], and for the outer waters of [MoCl(OH)₃(H₂O)₂]. DFT relaxed both results with the real element, and the second was taken if it was clearly lower or a new form.", "energies": "Final energies are single points by PySCF, in the def2-TZVPD basis with density fitting, in SMD's continuum of water at 25 °C, with SMD18's radii for Br and I and at least 2 Å for each metal. Elements past Kr have def2's scalar-relativistic core potentials, and there is no other relativity, no spin–orbit coupling and no counterpoise correction. The second continuum is C-PCM, with 1.2 times the van der Waals radii (1.32 Å for H, and at least 2.4 Å for metals) and no surface tensions. The values in a vacuum are on the same structures. There most ions with two or more negative charges don't bind their last electrons, which only the basis holds in. Open shells are unrestricted. Several fillings of the centre's open shell were tried where its levels lie close.", "water": "With outer waters, a water molecule's chemical potential is the step from (H₂O)₁₂ to (H₂O)₁₃, by the means of about 16 searches of each. Without them, it's that of one molecule in the continuum, at 55.34 mol/L.", "electrons": "The electron is at the standard hydrogen electrode, with H₂ gas at 1 bar calculated in the same method.", "properties": "Charges, spins and Wiberg's bond orders are of ωB97M-V's orbitals in SMD, in intrinsic atomic orbitals that are built on the free atoms' Hartree–Fock orbitals. The frontier levels are that calculation's too, where the lowest empty one is often a diffuse state, and the dipole is about the centre of mass.", "tests": "Of 464 species that were searched again with twice the starts, 13 came out over 14 kJ/mol lower with outer waters, which is 2.5 powers of ten in a constant, and 13 as much higher. The largest fall was 25 kJ/mol. Of 925 searches of outer waters on ions that had several, 1 ended over 25 kJ/mol above their middle one, or the lower of two. Such a stray is left out, but wouldn't be noticed in a complex with a ligand, which nearly always has only one. In 189 reactions with no outer waters, ωB97M-V/def2-QZVPPD was 2.9 kJ/mol from the main method on average (4.2% of their free energies' mean size). In 189 reactions with no outer waters, ωB97M-V by Psi4 was 0.9 kJ/mol from the main method on average (1.3% of their free energies' mean size).", "runs": "The runs below include those on rival forms, whose warnings needn't apply to the forms that are used."}, "results": [{"model": "with 12 outer waters", "equation": "[MoOCl(OH)₂(H₂O)₂] + H⁺ + e⁻ ⇌ [MoCl(OH)₃(H₂O)₂]", "known_error": "Against 76 potentials that were measured, or follow from measured constants, ωB97M-V's values with 12 outer waters were 0.20 V off on average (34% of their mean size), with a mean error of +0.12. The other methods' average misses were: PBE0-D3(BJ) 0.19, r²SCAN-D4 0.31, CCSD(T) 0.08 (on 12). Between like-charged cases that differ only in the ion or the ligand, the 104 changes were off by 35% of their measured mean size, and 96% of the 83 of 0.2 V or more had the right sign. Within one oxidation state, the 46 changes were off by 14% of their measured mean size, and 100% of the 35 of 0.2 V or more had the right sign. The check of ωB97M-V, whose marks were 0.3 V, 50% and 85%, was passed. For the 4 with this case's charges, the mean error was +0.08. For the 6 with this ligand, the mean error was +0.02, with a standard deviation of 0.19. Too few have this ion to give an error for those.", "scatter": "Independent searches of one solute's outer waters scatter by about 6 kJ/mol, which here is a standard deviation of about 0.08 in the value.", "standard potential against the hydrogen electrode, in V": {"ωB97M-V": -0.05, "PBE0-D3(BJ)": -0.12, "r²SCAN-D4": -0.41}, "agreement": "The 3 methods agree in sign, and span 0.36. They share the structures and the model of the water, whose errors aren't in that spread."}, {"model": "with no outer waters", "equation": "[MoOCl(OH)₂(H₂O)₂] + H⁺ + e⁻ ⇌ [MoCl(OH)₃(H₂O)₂]", "known_error": "Against 76 potentials that were measured, or follow from measured constants, ωB97M-V's values with no outer waters were 0.47 V off on average (83% of their mean size), with a mean error of +0.43. The other methods' average misses were: PBE0-D3(BJ) 0.36, r²SCAN-D4 0.27, LC-ωPBE-D3(BJ) 0.44, CCSD(T) 0.29 (on 12). Between like-charged cases that differ only in the ion or the ligand, the 104 changes were off by 29% of their measured mean size, and 99% of the 83 of 0.2 V or more had the right sign. Within one oxidation state, the 46 changes were off by 18% of their measured mean size, and 100% of the 35 of 0.2 V or more had the right sign. The check of ωB97M-V, whose marks were 0.3 V, 50% and 85%, was missed. For the 4 with this case's charges, the mean error was +0.25. For the 6 with this ligand, the mean error was +0.51, with a standard deviation of 0.38. Too few have this ion to give an error for those.", "standard potential against the hydrogen electrode, in V": {"ωB97M-V": -0.08, "PBE0-D3(BJ)": -0.17, "r²SCAN-D4": -0.44, "LC-ωPBE-D3(BJ)": -0.03}, "agreement": "The 4 methods agree in sign, and span 0.41. They share the structures and the model of the water, whose errors aren't in that spread.", "in_another_continuum": {"ωB97M-V in C-PCM": -0.1}}], "change_per_unit_of_pH_V": -0.059, "free_energy's_parts_kJ_per_mol, with H₂ as the reductant": {"ωB97M-V energy in a vacuum": -17.3, "ωB97M-V SMD solvation": -6.3, "B3LYP-D4 nuclear motion, with spin and symmetry": 31.7, "total with no outer waters": 8.0, "ωB97M-V change to the model with outer waters": -3.7, "total with 12 outer waters": 4.4}, "species": [{"species": "[MoOCl(OH)₂(H₂O)₂]", "spin": "doublet", "spins_tried": ["doublet"], "ωB97M-V_⟨S²⟩": 0.756, "coordination_number": 6, "shape": "distorted octahedral", "opposite_each_other": ["Cl and OH", "H₂O and O", "H₂O and OH"], "bonds_to_the_centre": [{"donor": "Cl", "B3LYP-D4_lengths_Å": [2.431], "ωB97M-V_bond_orders": [0.56]}, {"donor": "O", "B3LYP-D4_lengths_Å": [1.683], "ωB97M-V_bond_orders": [1.89]}, {"donor": "OH", "B3LYP-D4_lengths_Å": [1.929, 1.937], "ωB97M-V_bond_orders": [0.78, 0.73]}, {"donor": "H₂O", "B3LYP-D4_lengths_Å": [2.206, 2.406], "ωB97M-V_bond_orders": [0.28, 0.17]}], "ωB97M-V_charges_e": {"Mo": 1.71, "Cl": -0.57, "H₂O, on average": 0.15, "OH, on average": -0.44, "O": -0.55}, "ωB97M-V_spin_on_the_centre": 0.98, "most_positive_proton": {"on": "O", "ωB97M-V_charge_e": 0.445, "B3LYP-D4_bond_length_Å": 0.974}, "ωB97M-V_levels_eV": {"highest filled": -9.104, "lowest empty": -0.309}, "ωB97M-V_dipole_D": 10.57, "ωB97M-V_SMD_solvation_energy_kJ_per_mol": -132.1, "B3LYP-D4_zero_point_energy_kJ_per_mol": 207.9, "symmetry_number": 0.5, "searched": {"relaxations by the learned potential": 132, "constitutions ranked by DFT": 7, "forms that DFT began to relax": 7}, "other_forms": [{"form": "[MoOCl(OH)₂(H₂O)]", "spin": "doublet", "shape": "square pyramidal", "donors": {"Cl": 1, "O": 1, "OH": 2, "H₂O": 1}, "free_energy_above_it_with_no_outer_waters_kJ_per_mol": {"ωB97M-V": 4.4, "PBE0-D3(BJ)": -1.5, "r²SCAN-D4": 4.1, "LC-ωPBE-D3(BJ)": 1.5}}], "B3LYP-D4_harmonic_wavenumbers_cm⁻¹": "21 96 111 128 145 160 176 189 221 234 243 269 283 302 333 346 387 453 557 572 619 659 750 779 979 1567 1577 3721 3748 3750 3757 3794 3829", "B3LYP-D4_atoms_Å": "Mo 0.000 0.000 0.000; Cl -1.028 1.982 -0.962; O 1.960 0.988 -0.219; O 0.005 1.549 1.841; O -1.691 -0.596 0.713; O 0.188 -0.891 -1.416; O 0.891 -1.024 1.382; H 2.612 0.800 0.479; H 1.990 1.949 -0.367; H 0.018 2.500 1.647; H 0.726 1.398 2.473; H -2.480 -0.139 0.377; H 0.317 -1.550 1.964", "its_clusters_with_outer_waters": [{"hydrogen_bonds_given_to_the_outer_waters": 5, "hydrogen_bonds_taken_from_them": 5, "ωB97M-V_charge_on_them_e": 0.17, "B3LYP-D4_bonds_to_the_centre_Å": {"Cl": [2.467], "O": [1.687], "OH": [1.938, 1.958], "H₂O": [2.147, 2.332]}, "ωB97M-V_chemical_potential_less_that_with_no_outer_waters_kJ_per_mol": -5.0}], "the_first_cluster's_B3LYP-D4_atoms_Å": "Mo 0.000 0.000 0.000; Cl -0.728 2.349 0.200; O 1.957 0.620 0.629; O -0.196 0.264 2.309; O -1.852 -0.562 0.085; O 0.348 0.064 -1.650; O 0.599 -1.797 0.496; H 2.508 0.002 1.178; H 2.590 1.147 0.050; H -0.076 1.177 2.610; H 0.421 -0.298 2.863; H -2.051 -1.484 -0.223; H 0.096 -2.314 1.174; O 3.683 2.056 -0.701; H 3.114 2.837 -0.902; H 3.949 1.650 -1.567; O 3.109 -2.579 -0.087; H 3.174 -3.546 -0.079; H 2.172 -2.369 0.175; O 4.462 0.707 -2.921; H 4.253 1.107 -3.779; H 3.851 -0.072 -2.842; O 2.735 -1.364 -2.576; H 1.897 -0.907 -2.380; H 2.945 -1.840 -1.740; O 1.789 3.999 -1.098; H 1.024 3.546 -0.690; H 1.897 4.812 -0.581; O -0.575 -3.097 2.570; H -0.792 -4.038 2.498; H -1.440 -2.617 2.633; O 5.393 1.087 1.289; H 5.583 1.750 1.970; H 4.828 1.550 0.630; O -2.828 -1.549 2.499; H -2.516 -1.047 1.709; H -2.808 -0.908 3.225; O 1.401 -1.369 3.673; H 0.922 -2.160 3.355; H 2.227 -1.313 3.146; O -2.549 -3.071 -0.811; H -2.758 -3.638 -0.053; H -1.667 -3.384 -1.131; O 3.664 -0.930 2.032; H 4.377 -0.269 1.857; H 3.726 -1.606 1.321; O 0.022 -3.525 -1.618; H 0.443 -4.373 -1.413; H 0.319 -2.914 -0.905"}, {"species": "[MoCl(OH)₃(H₂O)₂]", "spin": "triplet", "spins_tried": ["triplet", "singlet"], "ωB97M-V_⟨S²⟩": 2.01, "coordination_number": 6, "shape": "distorted octahedral", "opposite_each_other": ["Cl and H₂O", "H₂O and OH", "OH and OH"], "bonds_to_the_centre": [{"donor": "Cl", "B3LYP-D4_lengths_Å": [2.407], "ωB97M-V_bond_orders": [0.62]}, {"donor": "OH", "B3LYP-D4_lengths_Å": [1.913, 1.954, 1.954], "ωB97M-V_bond_orders": [0.87, 0.75, 0.75]}, {"donor": "H₂O", "B3LYP-D4_lengths_Å": [2.206, 2.316], "ωB97M-V_bond_orders": [0.28, 0.22]}], "ωB97M-V_charges_e": {"Mo": 1.61, "Cl": -0.57, "OH, on average": -0.45, "H₂O, on average": 0.16}, "ωB97M-V_spin_on_the_centre": 1.89, "most_positive_proton": {"on": "O", "ωB97M-V_charge_e": 0.443, "B3LYP-D4_bond_length_Å": 0.973}, "ωB97M-V_levels_eV": {"highest filled": -8.62, "lowest empty": 0.373}, "ωB97M-V_dipole_D": 10.26, "ωB97M-V_SMD_solvation_energy_kJ_per_mol": -138.4, "B3LYP-D4_zero_point_energy_kJ_per_mol": 235.8, "symmetry_number": 1, "searched": {"relaxations by the learned potential": 264, "constitutions ranked by DFT": 13, "forms that DFT began to relax": 14}, "other_forms": [{"form": "[MoCl(OH)₃(H₂O)]", "spin": "triplet", "shape": "trigonal bipyramidal", "donors": {"Cl": 1, "OH": 3, "H₂O": 1}, "free_energy_above_it_with_no_outer_waters_kJ_per_mol": {"ωB97M-V": -0.6, "PBE0-D3(BJ)": -6.1, "r²SCAN-D4": -0.2, "LC-ωPBE-D3(BJ)": -2.6}}, {"form": "[MoOCl(OH)(H₂O)₃]", "spin": "singlet", "shape": "octahedral", "donors": {"Cl": 1, "O": 1, "H₂O": 3, "OH": 1}, "free_energy_above_it_with_no_outer_waters_kJ_per_mol": {"ωB97M-V": 17.9, "PBE0-D3(BJ)": 38.0, "r²SCAN-D4": 51.6, "LC-ωPBE-D3(BJ)": 38.2}}], "B3LYP-D4_harmonic_wavenumbers_cm⁻¹": "107 112 126 132 157 164 174 186 204 220 235 274 303 321 350 360 399 407 472 546 579 591 635 665 721 729 770 1558 1580 3722 3741 3742 3760 3763 3795 3824", "B3LYP-D4_atoms_Å": "Mo 0.000 0.000 0.000; Cl 0.123 1.918 1.449; O -1.851 0.300 -0.376; O 0.880 0.912 -1.488; O 2.239 -0.464 0.373; O -0.125 -1.755 -1.331; O -0.071 -1.274 1.480; H -2.266 1.071 0.048; H 1.292 1.773 -1.310; H 2.794 -0.415 -0.423; H 2.417 -1.329 0.778; H 0.411 -1.701 -2.141; H 0.092 -2.611 -0.922; H 0.117 -0.939 2.372", "forms_compared_with_outer_waters": {"about": "Each is from its own search, and as DFT left it. Their free energies are by ωB97M-V and the learned potential's vibrations, and are unsure by about 10 kJ/mol. ", "forms": [{"form": "[MoCl(OH)₃(H₂O)₂]", "spin": "triplet", "shape": "octahedral", "donors": {"Cl": 1, "OH": 3, "H₂O": 2}, "free_energy_kJ_per_mol": 0}, {"form": "[MoCl(OH)₃(H₂O)]", "spin": "triplet", "shape": "trigonal bipyramidal", "donors": {"Cl": 1, "OH": 3, "H₂O": 1}, "free_energy_kJ_per_mol": 16}]}, "its_clusters_with_outer_waters": [{"hydrogen_bonds_given_to_the_outer_waters": 5, "hydrogen_bonds_taken_from_them": 5, "ωB97M-V_charge_on_them_e": 0.07, "B3LYP-D4_bonds_to_the_centre_Å": {"Cl": [2.42], "OH": [1.927, 1.963, 1.975], "H₂O": [2.136, 2.265]}, "ωB97M-V_chemical_potential_less_that_with_no_outer_waters_kJ_per_mol": -8.7}], "the_first_cluster's_B3LYP-D4_atoms_Å": "Mo 0.000 0.000 0.000; Cl -0.365 1.980 1.342; O -1.802 0.081 -0.676; O 0.934 0.988 -1.432; O 2.143 -0.224 0.699; O 0.367 -1.751 -1.167; O -0.271 -1.140 1.575; H -2.352 0.825 -0.379; H 1.260 1.904 -1.248; H 2.739 -0.298 -0.089; H 2.321 -1.044 1.248; H -0.103 -1.927 -2.034; H 0.708 -2.604 -0.783; H -0.315 -0.700 2.439; O 0.374 -3.703 -5.276; H -0.107 -4.538 -5.391; H 1.258 -3.970 -4.981; O -0.874 -2.016 -3.480; H -0.673 -1.087 -3.758; H -0.424 -2.610 -4.125; O -0.756 -3.759 1.707; H -1.588 -3.959 1.213; H -0.647 -2.772 1.648; O 2.132 3.420 -0.866; H 2.591 3.082 -0.058; H 2.839 3.561 -1.513; O -3.007 -4.178 0.179; H -2.971 -5.014 -0.308; H -2.989 -3.472 -0.520; O 2.735 -2.516 1.923; H 2.417 -3.102 1.203; H 2.183 -2.792 2.691; O -0.239 0.616 -3.865; H 0.220 0.790 -3.003; H 0.430 0.784 -4.545; O 3.376 -0.143 -1.741; H 3.344 -1.000 -2.192; H 2.478 0.253 -1.874; O -3.012 -2.171 -1.671; H -2.671 -1.352 -1.239; H -2.372 -2.293 -2.404; O 0.992 -3.518 3.886; H 1.327 -4.342 4.271; H 0.296 -3.796 3.253; O 1.290 -3.959 0.004; H 0.521 -4.077 0.628; H 1.388 -4.790 -0.483; O 3.235 2.277 1.399; H 4.195 2.150 1.345; H 2.856 1.379 1.273"}], "run_times": ["a search by a learned potential (OrbMol-v2, with a cheap continuum), with single points and forces by B3LYP-D4 in C-PCM water in PySCF, 3 runs (13 to 17 atoms): 147 to 190 s each on 8 vCPUs (AMD EPYC).", "relaxation of the likeliest forms by B3LYP-D4 in C-PCM water, in PySCF, 3 runs (13 to 14 atoms): 313 to 354 s each on 8 vCPUs (AMD EPYC, Intel Xeon).", "a search by a learned potential (OrbMol-v2, with a cheap continuum), with single points by B3LYP-D4 in C-PCM water in PySCF (3 atoms): 18 s on 8 vCPUs (AMD EPYC).", "relaxation of the likeliest forms by B3LYP-D4 in C-PCM water, in PySCF (3 atoms): 17 s on 4 vCPUs (AMD EPYC).", "vibrations by B3LYP-D4 in C-PCM water, in PySCF, 2 runs (2 to 3 atoms): 5 to 7 s each on 4 vCPUs (AMD EPYC).", "def2-TZVPD single points in PySCF, in four functionals in SMD water, and in ωB97M-V also in C-PCM and a vacuum, 14 runs (2 to 14 atoms): 5 to 352 s each on 4 vCPUs (AMD EPYC).", "vibrations by B3LYP-D4 in C-PCM water, in PySCF, 5 runs (10 to 14 atoms): 95 to 197 s each on 16 vCPUs (AMD EPYC).", "a search of outer waters by a learned potential (OrbMol-v2, with a cheap continuum), 3 runs (47 to 50 atoms): 569 to 944 s each on 32 vCPUs (AMD EPYC, Intel Xeon).", "relaxation with outer waters by B3LYP-D4 in C-PCM water, in PySCF, 6 runs (47 to 50 atoms): 583 to 2,566 s each on 16 vCPUs (AMD EPYC, Intel Xeon).", "a search of outer waters by a learned potential (OrbMol-v2, with a cheap continuum), with a closed-shell stand-in for the centre, 3 runs (47 to 50 atoms): 930 to 1,190 s each on 32 vCPUs (AMD EPYC).", "vibrations with outer waters by B3LYP-D4 in C-PCM water, in PySCF, 6 runs (49 to 50 atoms): 1,295 to 1,834 s each on 32 vCPUs (AMD EPYC, Intel Xeon).", "def2-TZVPD single points in PySCF, in three functionals in SMD water, 3 runs (47 to 50 atoms): 953 to 1,617 s each on 16 vCPUs (AMD EPYC, Intel Xeon).", "relaxation by B3LYP-D4 in C-PCM water, in PySCF (2 atoms): 17 s on 4 vCPUs (AMD EPYC)."]}